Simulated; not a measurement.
{"formula": "Zr3N4", "space_group": "Pnma", "property": "point defect", "of": {"defect": "Sc on Zr's site", "site": ["Zr", "4c", 0.2308, 0.25, 0.8529]}, "method": {"name": "HSE06 supercell at one k-point, with the atoms held where r²SCAN left them after a search in PBEsol, and corrected for its size", "program": "VASP 6.6.1, with our DFT code for the band gap and the permittivities, and pydefect 0.10.1 for the correction", "known_error": "Only two deep acceptors' levels were checked, which were 0.06 and 0.13 eV deeper than measured."}, "notes": ["Charges from +1 to −1 were calculated, in a supercell of 84 atoms whose images lie 9.8 Å apart. There, at one mean-value k-point, away from Γ, VASP relaxed nine defect structures with PBEsol, and then, with r²SCAN, the best at each charge that the defect held. A relaxation stops, often at its first step in the second functional, once it is predicted to gain under 4 meV more in the first or 8 meV in the second, and that gain is counted. One that runs out of steps may have up to 50 meV left. The size correction (after Kumagai and Oba) uses a static permittivity of 46 to 70 by axis. Of three sites it is on the one that is lowest at a charge of −1, by 0.11 and 0.22 eV in PBEsol. Its other charges were started only there, and on another site its levels may differ.", "Where Sc has a partly filled d or f shell, its levels are less sure, since its structures and spins are r²SCAN's, and a hybrid too can misplace such a shell.", "Only the nearest neighbours are listed, so longer bonds may be left out.", "A shallow level's depth isn't the hybrid's own, since the model takes its mass and permittivity from the study in r²SCAN.", "The remaining notes are on the crystal's structure and ground state.", "The gap in r²SCAN is typically 20 to 30% too narrow, by our tests."], "caution": "Some of these results are doubtful; see the notes after them.", "values": {"host_band_gap_eV": 1.98, "stable_charges": [0, -1], "transition_levels": [{"charges": "0/-1", "above_valence_band_eV": 0.0, "below_conduction_band_eV": 1.98, "kind": "shallow acceptor"}]}, "structure": {"cell": {"a": 9.797, "b": 3.282, "c": 10.817}, "sites": [["Zr", "4c", 0.0691, 0.25, 0.1249], ["Zr", "4c", 0.1069, 0.25, 0.5935], ["Zr", "4c", 0.2308, 0.25, 0.8529], ["N", "4c", 0.006, 0.25, 0.7745], ["N", "4c", 0.2624, 0.25, 0.2151], ["N", "4c", 0.3567, 0.25, 0.4819], ["N", "4c", 0.397, 0.25, 0.9723]], "relaxed_in": "r²SCAN", "starting_structure": "a calculated one from the Materials Project"}, "ground_state": {"method": "r²SCAN", "program": "our DFT code", "energy_above_hull_meV_per_atom": 0, "magnetic_order": "none"}, "notes_on_the_results": {"notes": ["VASP then ran HSE06 on two of the defect's structures and on the perfect cell, with the atoms held. Those are the states that were stable in r²SCAN or might become so, and the hybrid hasn't tested any other charge. The valence-band top is the perfect cell's highest level, moved by r²SCAN's step from its k-point to the true top, and the gap of 2.0 eV is HSE06's by our DFT code.", "As the Fermi level rises through the gap, the defect's charge goes from 0 to −1. (0/−1) is shallow: no deeper state of its hole was found, and a hydrogen-like model with a calculated band mass of 0.7 free-electron masses binds it by under 0.01 eV. No positive state was found to be stable in the gap.", "Counting from the valence-band top, the study from r²SCAN's energies, in the same gap, has (0/−1) shallow, under 0.01 eV from the valence-band top by a hydrogen-like model.", "At a charge of −1, it has 6 N at 2.08 to 2.37 Å, where Zr had 6 N at 2.08 to 2.36 Å.", "In HSE06 some of the charge is in a band at a charge of 0, so that state is left out.", "These further numbers aren't settled. A state at a charge of 0 isn't counted, since some of the charge is in a band. If it is counted, then by HSE06's own states, at 0 and −1, (0/−1) lies 0.04 eV inside the valence band. The energy of so spread a hole depends on the cell. At its one k-point, the perfect crystal's highest filled level lies 0.22 eV below the valence-band top, and the hole gains up to 0.13 eV by exchange with itself."]}, "run_times": {"this_property": ["Our DFT code, r²SCAN single point (28 atoms, 32 k-points): 14 s on 4 vCPUs (AMD EPYC).", "Our DFT code, HSE06 single point with band energies (28 atoms, 48 k-points, bands at 1 k-point): 4.0 min on 16 vCPUs (AMD EPYC).", "Our DFT code, r²SCAN single point with band energies (28 atoms, 81 k-points, bands at 4 k-points): 9 s on 16 vCPUs (AMD EPYC).", "Our DFT code, r²SCAN DFPT Γ-point phonons, permittivity and Born charges with their ground state (28 atoms, 84 k-points, further k-points of its own for the field's response): 3.0 min on 16 vCPUs (AMD EPYC).", "pydefect, finite-size charge corrections, 12 runs: 2 to 3 s each on 4 vCPUs (AMD EPYC), summing to 32 s.", "Its runs, timed or not, include those on the perfect crystal, and the semilocal search for the defect's structures."]}}